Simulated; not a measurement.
{"formula": "ZrSi64", "space_group": "P-43m", "property": "magnetic moments under pressure", "method": {"name": "r²SCAN, from cells of slightly less and more volume with the shape and atoms relaxed, at 0 K", "program": "dft", "known_error": "In our tests of r²SCAN on three strongly magnetic metals, the net moment's fall with pressure was within 12% of the measured one in two of them, but three times too small in YFe₂, and in 29 crystals whose d ln m/d ln V was 1 or more, another meta-GGA found no magnetic order in half, and typically differed by a factor of two in the rest."}, "notes": ["The remaining notes are on the crystal's structure and ground state.", "r²SCAN can give a metal moments that are too large, or that the real one lacks, and can choose the wrong order."], "structure": {"cell": {"a": 10.927}, "sites": [["Zr", "1a", 0, 0, 0], ["Si", "4e", 0.1332, 0.1332, 0.1332], ["Si", "4e", 0.2553, 0.2553, 0.2553], ["Si", "4e", 0.6251, 0.6251, 0.6251], ["Si", "4e", 0.7498, 0.7498, 0.7498], ["Si", "6f", 0.2573, 0, 0], ["Si", "6g", 0.2502, 0.5, 0.5], ["Si", "12h", 0.2501, 0.5, 0], ["Si", "12i", 0.126, 0.126, 0.6239], ["Si", "12i", 0.3762, 0.3762, 0.1237]], "relaxed_in": "r²SCAN", "starting_structure": "a calculated one from the Open Quantum Materials Database"}, "values": {"log_moment_slope_with_log_volume": null, "hydrostatic_bulk_modulus_GPa": 96.7}, "ground_state": {"method": "r²SCAN", "program": "dft", "energy_above_hull_meV_per_atom": 64, "magnetic_order": "ferromagnetic"}, "notes_on_the_results": {"notes": ["With 2% less and more volume (steps of 0.02 in ln V), and the shape and atoms relaxed, in the same magnetic order, the pressure changes by +2.02 and −1.85 GPa, which is a bulk modulus of 96.7 GPa.", "The moments are too weak for a slope, at 0.036 μB per atom. From the squeezed cell to the stretched one, the integral of the spin density's size is 0.036, 0.036 and 0.036 μB per atom."]}, "run_times": {"this_property": ["r²SCAN relaxation in a fixed cell, 3 runs (65 atoms, 5×5×5 k-mesh, spin-polarised): from 2.5 min (3 steps) to 3.0 min (4 steps) on 16 vCPUs (AMD EPYC), summing to 8.2 min."]}}